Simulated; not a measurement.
{"formula": "CsInSe2", "space_group": "C2/c", "property": "effective masses", "method": {"name": "r²SCAN+rVV10 without spin–orbit coupling or phonons, as the bare bands' conductivity masses, averaged over each edge's carriers at 300 K", "program": "The DFT code and BoltzTraP2 26.3.1", "known_error": "In our tests against HSE06 with spin–orbit coupling, r²SCAN's mean masses were 8% off for the electrons of 12 semiconductors and 13% off for the holes of nine, which were mostly too light."}, "notes": ["A carrier's mass is the harmonic mean over directions.", "The distance to the next band is the least at one k-point, among the states within 0.1 eV of the edge.", "Spin–orbit coupling on its heavy atoms can change the masses markedly.", "Spin–orbit coupling splits a degenerate valence top, and can make the holes' density-of-states mass lighter.", "The remaining notes are on the crystal's structure and ground state.", "The gap in r²SCAN+rVV10 is typically 20 to 30% too narrow, by our tests."], "structure": {"cell": {"a": 11.581, "b": 11.581, "c": 17.05, "beta": 99.72}, "sites": [["Cs", "8f", 0.036, 0.1869, 0.3949], ["Cs", "8f", 0.215, 0.4372, 0.1091], ["In", "8f", 0.1033, 0.1885, 0.6653], ["In", "8f", 0.1454, 0.4373, 0.8344], ["Se", "4e", 0, 0.424, 0.25], ["Se", "4e", 0, 0.95, 0.25], ["Se", "8f", 0.0448, 0.3132, 0.9301], ["Se", "8f", 0.2056, 0.0627, 0.5707], ["Se", "8f", 0.237, 0.1872, 0.2501]], "relaxed_in": "r²SCAN+rVV10", "starting_structure": "a calculated one from the Materials Project"}, "values": {"electron_mass_mₑ": 0.26, "electron_masses_by_direction_mₑ": {"at 4° from the normal to the ab plane": 0.33, "across that direction": 0.24}, "electron_density_of_states_mass_mₑ": 0.25, "effective_density_of_conduction_states_at_300_K_per_cm3": 3.2e+18, "conduction_bottom_at": "Γ", "distance_to_the_next_conduction_band_eV": 0.52, "hole_mass_mₑ": 1.4, "hole_masses_by_direction_mₑ": {"along b": 0.96, "along a": 0.96, "normal to the ab plane": 37}, "hole_density_of_states_mass_mₑ": 6.0, "effective_density_of_valence_states_at_300_K_per_cm3": 3.6e+20, "valence_top_at": "Γ", "distance_to_the_next_valence_band_eV": 0.0}, "ground_state": {"method": "r²SCAN+rVV10", "program": "dft", "energy_above_hull_meV_per_atom": 0, "magnetic_order": "none"}, "notes_on_the_results": {"notes": ["Two bands meet at the valence top, to within 5 meV."]}, "run_times": {"this_property": ["r²SCAN+rVV10 single point with band energies, 7 runs (32 atoms, 9 k-points): from 12 s (bands at 1 k-point) to 5.5 min (bands at 320 k-points) on 16 vCPUs (Intel Xeon), summing to 17 min.", "BoltzTraP2, band interpolation and Boltzmann transport (32 atoms, 17 bands, 636 irreducible k-points): 10 s on 4 vCPUs (AMD EPYC).", "Together these used 4.6 vCPU-hours."]}}